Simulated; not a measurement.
{"formula": "TiMo2CoP4", "space_group": "P-3m1", "property": "electric field gradients and quadrupole couplings", "method": {"name": "r²SCAN", "program": "dft", "known_error": "In our tests on 74 crystals, 83 quadrupole couplings of various elements lay typically 10% from the measured ones, and within 25% four times in five, though small ones can be far off."}, "notes": ["The gradients are for atoms at rest. Vzz is the tensor's principal value of largest size. A coupling is the size of eQVzz/h, for the isotope's tabulated quadrupole moment Q (Stone, IAEA, INDC(NDS)-0833, 2021). A site's number counts its element's sites in the structure's order.", "The remaining notes are on the crystal's structure and ground state.", "r²SCAN puts the magnetic metals Cr, Fe and Co too low in energy beside many of their compounds, so one that has been made can seem unstable, most of all where that element is among its competing phases."], "caution": "Some of these results are doubtful; see the notes after them.", "structure": {"cell": {"a": 3.278, "c": 11.986}, "sites": [["Ti", "1a", 0, 0, 0], ["Mo", "2c", 0, 0, 0.2691], ["Co", "1b", 0, 0, 0.5], ["P", "2d", "1/3", "2/3", 0.1363], ["P", "2d", "1/3", "2/3", 0.3992]], "relaxed_in": "r²SCAN", "starting_structure": "a calculated one from the Open Quantum Materials Database"}, "values": {"sites": {"Ti": {"Vzz_1e21_V_per_m2": -1.21, "asymmetry": 0.0, "isotope": "49Ti", "quadrupole_coupling_size_MHz": 7.24, "highest_NQR_line_MHz": 1.55}, "Mo": {"Vzz_1e21_V_per_m2": -5.07, "asymmetry": 0.0, "isotope": "95Mo", "quadrupole_coupling_size_MHz": 2.7, "highest_NQR_line_MHz": 0.809}, "Co": {"Vzz_1e21_V_per_m2": 0.18, "asymmetry": 0.0, "Vzz_axis": "along c", "isotope": "59Co", "quadrupole_coupling_size_MHz": 1.78, "highest_NQR_line_MHz": 0.381}, "P1": {"Vzz_1e21_V_per_m2": -1.27, "asymmetry": 0.0}, "P2": {"Vzz_1e21_V_per_m2": 1.32, "asymmetry": 0.0}}}, "ground_state": {"method": "r²SCAN", "program": "dft", "energy_above_hull_meV_per_atom": 41, "magnetic_order": "none"}, "notes_on_the_results": {"notes": ["By Löwdin's projections, Co's d orbitals hold 8.02 electrons, and dxy + dx²−y² − (dxz + dyz)/2 − dz² is +0.12, with z along the axis of Vzz. These counts move charge from anions to cations, so they compare only between sites with like neighbours, and to about 0.03 electron. A positive imbalance makes Vzz more positive, but uneven p orbitals, which aren't counted, often outweigh it.", "At Ti, Mo, P1 and P2, a coarser mesh of k-points may change the gradient by up to a quarter, or by 0.04 × 10²¹ V/m² where it is small."]}, "run_times": {"this_property": ["r²SCAN single point with electric field gradients (8 atoms, 4,375 k-points): 15 s on 16 vCPUs (AMD EPYC).", "r²SCAN single point with electric field gradients (8 atoms, 1,764 k-points): 31 s on 4 vCPUs (AMD EPYC).", "r²SCAN single point (8 atoms, 972 k-points): 24 s on 4 vCPUs (AMD EPYC).", "Together these used 7.7 vCPU-minutes."]}}